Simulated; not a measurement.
{"formula": "CaMoF6", "space_group": "C2/m", "property": "band gap", "method": {"name": "HSE06, without phonons or spin–orbit coupling", "program": "dft", "known_error": "In our one test on a magnet of a 4d or 5d metal HSE06's gap was about 2 eV wider than the measured one, and in 44 magnetic insulators of 3d metals it missed by 0.7 eV on average."}, "notes": ["Whether the gap is direct is judged in the zone of the magnetic cell, which is twice as large as the crystal's primitive cell and folds its bands.", "An atomic sphere holds only a third to three quarters of a 4d or 5d ion's spin.", "The remaining notes are on the crystal's structure and ground state.", "The gap in r²SCAN+U may be too narrow, but a U on Mo or W can also open a gap in a crystal that is really a metal.", "r²SCAN+U can choose the wrong magnetic order, or give one to a crystal that really has none."], "caution": "The crystal's structure or ground state is in some doubt; see the notes after the results.", "structure": {"cell": {"a": 10.122, "b": 5.947, "c": 5.811, "beta": 125.65}, "sites": [["Ca", "2a", 0, 0, 0], ["Mo", "2d", 0, 0.5, 0.5], ["F", "4i", 0.2636, 0, 0.3454], ["F", "8j", 0.0411, 0.2689, 0.7709]], "relaxed_in": "r²SCAN+U (U = 2.7 eV on Mo)", "starting_structure": "a calculated one from the Alexandria database"}, "values": {"band_gap_eV": 2.28, "gap_type": "indirect, but nearly direct", "least_direct_gap_eV": 2.29, "sizes_of_the_largest_moments_within_atomic_spheres_μB": {"Mo": 1.1}}, "ground_state": {"method": "r²SCAN+U", "program": "dft", "energy_above_hull_meV_per_atom": 0, "band_gap_eV": 1.96, "magnetic_order": "antiferromagnetic", "kind_of_order_is_decided_in_this_method": false}, "notes_on_the_results": {"notes": ["The remaining notes are on the crystal's structure and ground state.", "The crystal's relaxation moved far from the starting structure.", "The magnetic order is undecided, since the lowest states are too close to rank with confidence.", "The gap depends on the order: in r²SCAN+U and on the same k-points, another state, with a net moment of 2.0 μB per formula unit, has a gap that is 0.10 eV narrower."]}, "run_times": {"this_property": ["HSE06 single point with band energies, 2 runs (16 atoms, 24 k-points, bands at 5 k-points, spin-polarised): 32 to 39 s each on 16 vCPUs (AMD EPYC).", "PBEsol+U single point, 2 runs (16 atoms, 8 k-points, spin-polarised): 6 to 8 s each on 4 vCPUs (AMD EPYC).", "PBEsol+U search for the lowest filling of the orbitals (16 atoms, 8 k-points, spin-polarised, light settings): 22 s on 4 vCPUs (AMD EPYC).", "Together these used 21 vCPU-minutes."]}}